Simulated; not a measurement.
{"formula": "MnNiPtZn", "space_group": "I-4m2", "property": "orbital make-up of the electronic states", "method": {"name": "r²SCAN, with Löwdin's projections of the states", "program": "our DFT code", "known_error": "In our tests on 61 crystals, our DFT code and VASP agreed within 0.05 eV on a centre and 1 point on a share nine times in ten, but another choice of orbitals often changes a share by 10 to 60% of itself, and typically moves a centre by 0.1 eV, or by 0.3 for an early metal's d and 0.7 for a metal's p."}, "notes": ["Our DFT code projects the states on free atoms' orbitals, made orthogonal by Löwdin's method, and our own script averages over energy, so counts and shares are approximate.", "A shell's centre is the mean energy of the middle 80% of its filled states, over all its element's atoms, and its marks are the means around their 10% and 90% points. Its count includes its share of the bonds, so a formally empty shell has one too.", "In our tests against measurement (in arXiv:1505.05245 and arXiv:2007.11150), r²SCAN put the d states of Zn and Cd 1.6 to 3.2 eV too high.", "Energies are from the Fermi level, and states are counted down to −12 eV, or −17 for Zn 3d. A shell may have gaps between its marks, so its centre is a mean and needn't be a level. Weight in a distant band can pull a mark far out, and the centre too.", "Densities of states are of both spins, and are converged to about 5%, except beside narrow peaks and in dips. Those at the Fermi level are averaged over about 0.1 eV, so beside a steep edge they take in its tail.", "These states are calculated without spin–orbit coupling, which would split Pt 5d.", "The remaining notes are on the crystal's structure and ground state.", "r²SCAN can give a metal moments that are too large, or that the real one lacks, and can choose the wrong order."], "caution": "Some of these results are doubtful; see the notes after them.", "structure": {"cell": {"a": 3.882, "c": 7.014}, "sites": [["Mn", "2a", 0, 0, 0], ["Ni", "2c", 0, 0.5, 0.25], ["Pt", "2d", 0, 0.5, 0.75], ["Zn", "2b", 0, 0, 0.5]], "relaxed_in": "r²SCAN", "starting_structure": "a calculated one from the Open Quantum Materials Database"}, "values": {"filled_shells": {"Mn 3d": {"electrons_per_atom": 5.6, "centre_eV": -3.31, "lower_mark_eV": -5.3, "upper_mark_eV": -1.4}, "Ni 3d": {"electrons_per_atom": 9.0, "centre_eV": -1.71, "lower_mark_eV": -3.6, "upper_mark_eV": -0.9}, "Pt 5d": {"electrons_per_atom": 9.2, "centre_eV": -4.0, "lower_mark_eV": -6.1, "upper_mark_eV": -1.7}, "Zn 3d": {"electrons_per_atom": 10.0, "centre_eV": -7.59, "lower_mark_eV": -7.8, "upper_mark_eV": -6.6}}, "states_at_the_fermi_level_per_eV_per_atom": 0.19, "mean_states_per_eV_per_atom_in_ranges_from_the_fermi_level": {"−1.5 to 0 eV": 0.96, "−0.3 to 0 eV": 0.18, "0 to 0.3 eV": 0.24, "0 to 1.5 eV": 0.56}, "shares_at_the_fermi_level_percent": {"Ni 3d": 23, "Mn 3d": 17, "Pt 5d": 10, "Zn 3d": 1, "the rest": 50}, "states_at_the_fermi_level_per_eV_per_atom_of_its_element": {"Mn 3d": 0.13, "Ni 3d": 0.17, "Pt 5d": 0.077, "Zn 3d": 0.005}}, "ground_state": {"method": "r²SCAN", "program": "our DFT code", "energy_above_hull_meV_per_atom": 18, "magnetic_order": "antiferromagnetic"}, "notes_on_the_results": {"notes": ["Within 1.5 eV of the Fermi level the density of states, per eV and atom and averaged over about 0.1 eV, is highest (2.57) at the lower end of that range. Within 1.5 eV of the Fermi level it is lowest (0.17) at −0.10 eV.", "The rest of the states lies in shells that aren't named, such as most elements' outer s, or in no orbital, as between the atoms. At the Fermi level it is so large that the named shells are a poor description. Most metals' empty p shells aren't projected on, so their neighbours' counts and shares take in part of that weight."]}, "run_times": {"this_property": ["Our DFT code, r²SCAN single point with density of states (8 atoms, 405 k-points, 2,890-point k-mesh for the density of states, spin-polarised): 47 s on 16 vCPUs (AMD EPYC)."]}}